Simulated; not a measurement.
{"formula": "ThBi", "space_group": "Pm-3m", "property": "optical response and colour of a metal", "method": {"name": "r²SCAN+rVV10", "program": "dft", "known_error": "In our tests on 21 metals, its reflectance near 633 nm missed the measured one by 4 percentage points in the median, but by 19 to 28 in copper, TiN and AuAl₂, and in an earlier test by 38 in VN."}, "notes": ["The spectrum is that of independent particles, without local fields or spin–orbit coupling. The free electrons' damping isn't calculated, but taken as 0.1 eV. The transitions between bands are smeared by 0.1 eV, and their lifetimes, which would smooth peaks and dips, are left out.", "A reflectance is a flat surface's at normal incidence, and the colour is that of its mirror reflection in daylight. They and ε are means over polarisations. The film is free-standing and has that mean ε, and the sunlight is AM1.5G. The sphere is far smaller than the wavelength, and a value for a range is a mean over photon energy.", "These are the figures of the magnetic order that is given, and can change much with that order. The plasma energy and colour can be far off if the moments are false.", "The lowest plasmon is taken as the first energy at which ε₁ rises through zero with an ε₂ under 2, or under 5 if that zero is sharp. The strongest peak of energy loss can lie far higher. Over 8 eV ε₁ often grazes zero, so the plasmon can be many eV wide, and another zero could have counted. Its energy hasn't been tested against measurement.", "The remaining notes are on the crystal's structure and ground state.", "A real form can lie above another if it is made at high pressure or temperature. DFT can also misrank two forms, as r²SCAN puts rutile above anatase, and hcp Co above bcc.", "r²SCAN+rVV10 can give a metal moments that are too large, or that the real one lacks, and can choose the wrong order."], "caution": "The crystal's structure or ground state is in some doubt; see the notes after the results.", "values": {"unscreened_plasma_energy_of_free_electrons_eV": 3.36, "lowest_plasmon_eV": 8.58, "interband_onset_eV": null, "reflectance_percent": {"450 nm": 59, "550 nm": 53, "633 nm": 49, "650 nm": 48}, "permittivity_at_633_nm": {"ε1": 18, "ε2": 19}, "interband_ε2": {"0.5 eV": 17, "0.75 eV": 18, "1 eV": 17, "1.25 eV": 16, "1.5 eV": 16, "2 eV": 20, "3 eV": 20, "5 eV": 9.7}, "colour_CIELAB": {"L*": 78, "a*": -1, "b*": -5, "C*": 5}, "sunlight_absorbed_by_an_opaque_piece_percent": 50, "daylight_through_a_10_nm_film_percent": 16, "absorption_of_a_small_sphere_in_water_um2_per_um3": {"400 to 700 nm": 8.5, "700 to 1350 nm": 4.0}, "mean_interband_ε2_from_800_to_2500_nm": 17}, "structure": {"cell": {"a": 3.933}, "sites": [["Th", "1a", 0, 0, 0], ["Bi", "1b", 0.5, 0.5, 0.5]], "relaxed_in": "r²SCAN+rVV10", "starting_structure": "a calculated one from the Materials Project"}, "ground_state": {"method": "r²SCAN+rVV10", "program": "dft", "energy_above_hull_meV_per_atom": 77, "magnetic_order": "ferromagnetic", "kind_of_order_is_decided_in_this_method": false}, "notes_on_the_results": {"notes": ["The mean ε₁ first rises through zero at 0.61 eV, but with an ε₂ of 22 that is too damped to count as a plasmon. The lowest zero that is sharp, or has little loss, is the plasmon at 8.58 eV.", "Up to 8 eV, the mean ε₂ of the transitions between bands has a local peak of 31 at 2.6 eV. It is already over 1 at 0.3 eV, the lowest energy that is looked at, so no onset is given. A clear window, in which it stays under 1 just above the plasmon, is looked for only where the plasmon lies under 5 eV.", "The absorption of a small sphere of it in water has no strong, clear peak between 0.5 and 5 eV, but rises to 55 μm² per μm³ by 5 eV. The sphere's plasmon needs ε₁ near −3.5 and a small ε₂.", "The remaining notes are on the crystal's structure and ground state.", "Another structure of this formula, one built by analogy with a form of CeBi, in space group Fm-3m, lies 60 meV per atom below the crystal.", "The magnetic order is undecided, since the lowest states are too close to rank with confidence."]}, "run_times": {"this_property": ["r²SCAN+rVV10 single point with independent-particle optics (2 atoms, 3,456 k-points, 30 empty bands, spin-polarised): 2.0 min on 4 vCPUs (AMD EPYC)."]}}